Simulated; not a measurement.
{"series": "F in place of O in the middle of the oxide, for monoclinic ZrO₂ between electrodes, by the electrode", "what_changes": "the electrode", "about": "These values are gathered from the members' own records, and the series may have further members that aren't given here. A pair of members is compared in the methods that have both. The methods disagree on it if two put it in opposite orders, each by more than any stated margin, and it's otherwise too close to tell if one is within that margin. Signs are counted likewise. A percentage is null where the mean size is within the margin. Agreement between methods doesn't show that they're right.", "quantities": [{"quantity": "the formation energy at the electrode's Fermi level, with atoms from their elements, in eV", "methods_and_checks": ["Plane-wave PAW DFT, with waves that fade out about a cutoff of 510 eV and end at 561, a shifted 2×2×1 k-mesh and 0.2 eV of Gaussian smearing, extrapolated to none. The meta-GGA r²SCAN relaxed all the atoms, and so did the screened hybrid HSE06 for a defect that was put over 3.5 Å into the oxide. The other values, with the meta-GGA LAK's and the GGA PBEsol's, are single points on r²SCAN's structures. Each functional's last run had a search for lower electronic states, and a free spin unless a note says otherwise. A hybrid gives the oxide the widest gap of these, and is the least suited to the metal. Against 10 measured barriers for electrons, in stacks with stoichiometric interfaces, HSE06 was 1.34 eV off on average (42% of their size), mostly too low. That failed our check, as it did no better between like cases than predicting no change. Against 8 measured barriers for electrons, in stacks with oxidised interfaces, HSE06 was 0.80 eV off on average (25% of their size), mostly too low. That failed our check, as it did no better between like cases than predicting no change. A defect's shift of the barrier had the measured sign in 9 of 9 cases in HSE06, as a median over sites, though 7 of those medians were under 0.1 eV. No formation energy or size of a shift was checked. The members also differ in their sites' own bonding. Each stack has its own density, of 6 to 11 × 10¹³ defects per cm², and no energy is corrected to a lone defect."], "members": [{"member": "TiN(001) with 5.5 more O per nm², on the oxide's (010) face, 10.0 Å from the electrode's outer plane at interface 1, in the monoclinic ZrO₂, where O199 had three Zr", "note": "Its charge state is +1 in HSE06, LAK and r²SCAN.", "HSE06": -0.16, "LAK": -0.3, "r²SCAN": -0.24}, {"member": "TiN(001), on the oxide's (010) face, 9.8 Å from the electrode's outer plane at interface 1, in the monoclinic ZrO₂, where O199 had three Zr", "note": "Its charge state is +1 in HSE06, LAK and r²SCAN. In HSE06 and r²SCAN the bonding also changed over 5 Å from the defect (O122–Zr134, N116–Zr134, Zr134–O137 and Zr134–O148), which is particular to this model, and the bands' shifts include that dipole. In LAK and r²SCAN the oxide's inner atoms hold a little charge at the Fermi level, in the tails of the electrode's states or in states of their own. The electrode has drawn O outwards, so that the oxide's outer layers are rebuilt and have O vacancies of their own. This stack's scavenging energies on an inner site of N are for the electrode's middle plane. ", "HSE06": 0.55, "LAK": 0.46, "r²SCAN": 0.51}], "agreement": {"margin": 0.05, "all methods": {"on_each_member's_sign": {"agree": 2, "disagree": 0}, "on_each_pair's_order": {"agree": 1, "disagree": 0}}, "LAK against HSE06": {"on_each_member's_sign": {"agree": 2, "disagree": 0}, "on_each_pair's_order": {"agree": 1, "disagree": 0}, "mean_difference": -0.115, "mean_absolute_difference_as_percent_of_the_mean_size": 32.4, "mean_absolute_difference_in_changes_between_members_as_percent_of_their_mean_size": 7.0}, "r²SCAN against HSE06": {"on_each_member's_sign": {"agree": 2, "disagree": 0}, "on_each_pair's_order": {"agree": 1, "disagree": 0}, "mean_difference": -0.06, "mean_absolute_difference_as_percent_of_the_mean_size": 16.9, "mean_absolute_difference_in_changes_between_members_as_percent_of_their_mean_size": 5.6}}}]}